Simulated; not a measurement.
{"property": "core-level binding energies and their shifts (XPS)", "surface": "amorphous SiO₂ with 2.1 OSiMe₃ and 2.1 OH per nm²", "species": "Hacac (acetylacetone (enol)), after a reaction on the surface. It has become C6H11O2 (with CH3 from the slab, bonded to the surface's Si). Within the slab 1 Si–C bond opened.", "structure_from": "r²SCAN+rVV10 in our DFT code relaxed it, after a search with a learned potential. That search was for the whole adsorbate and met this product on the way, so other products may lie lower, and the barrier to it wasn't calculated. In that functional it lies at -1.07 eV from the clean slab and the free adsorbate.", "series": ["Core levels of the products of the adsorption of the β-diketones on amorphous SiO₂ with 2.1 OSiMe₃ and 2.1 OH per nm², changing the end groups", "Core levels of the products of the adsorption of Hacac on amorphous SiO₂, changing how the surface is ended"], "slab": "The slab was cut from a glass that the learned potential PET-MAD-S 1.6 quenched from the melt, and that r²SCAN+rVV10 relaxed to zero stress. Its lower part is held, and the cut bonds there are capped with H or OH. That potential chose which silanols to condense, and annealed the top, and r²SCAN+rVV10 then chose among several forms. SiMe₃ took the place of H in half of the silanols. Here its cell has 62 O, 32 Si, 44 H and 14 C in all, on 1.45 nm², which makes 0.69 of the added species per nm². This is one patch of 1.5 nm² of one glass, whose sites differ from each other and from other patches'. It has strained small rings, and hollows about 5 Å deep. The clean face is metastable, as a rearranged form of a slab of 137 atoms lies about 0.1 eV lower in r²SCAN+rVV10.", "definition": "A binding energy is the energy that takes one electron out of that atom's core shell, with the other electrons relaxed and the nuclei held, as in the main line of an X-ray photoelectron spectrum (XPS). It counts from the clean face's vacuum level, with the substrate's own lines held where they are on the clean face, as spectra are aligned in practice. A measured spectrum counts from the sample's Fermi level, and so lies several eV lower, so it's the distances between the lines here, the substrate's included, that compare with one. A shift is this line less the other, so that a positive one is a higher binding energy. Its initial-state part is the change in the depth of the shell's Kohn–Sham level without a hole, and its final-state part is the rest, which is negative where the hole is better screened. Satellites, multiplets and vibrations are left out.", "method": "Plane-wave PAW DFT in VASP 6.6.1, in r²SCAN, HSE06 and PBEsol, all on that one structure, with a cutoff of 450 eV, real-space projectors, Gaussian smearing of 0.05 eV, the Γ point, and the Coulomb kernel cut off across the vacuum. The PAW files are O, Si_GW, H and C. Each energy is the difference of two self-consistent total energies, with and without the hole (ΔSCF). The hole is spherical and has no spin, and the rest of the core is frozen. The runs have no spin. The electron leaves the slab. Our own classical correction turns the thin slab, with a hole in every cell, into a thick solid with one hole. It treats the hole as a charge in a layered dielectric (after Komsa and Pasquarello, Phys. Rev. Lett. 110, 095505, 2013), whose permittivity is the slab's own answer to a field in r²SCAN. With a hole the bands' fillings are held, with few or no empty bands, so VASP's warnings of too few bands and of their order are expected. The energy is minimised until a step gains under 3 meV, or for at most 16 steps (twice, if those still gain over 30), in PBEsol from the ground state's orbitals, and then in each other functional from the last one's. That aims at the state which grows out of the ground state, though where the hole pulls an empty level down, electrons can drift into it. Charges are Bader's, from critic2, and count the hole's own. They're only a rough guide to a shift, since a hole makes its atom's basin swell, and the border between two atoms of one element moves easily. So a species' gain of Bader electrons overstates what the hole draws from the slab, most of all where its atom is bonded to the surface. A bond here is a distance within about 0.4 Å of the sum of two covalent radii.", "scale": "The calculation gives only differences, so each functional is made to match one measured line of each element, which no shift depends on: O 1s at 539.9 eV in H2O gas (as given by Ozaki et al., 2016); C 1s at 290.84 eV in CH4 gas (as given by Wang and Chong, 2025); Si 2p3/2 at 107.1 eV in SiH4 gas (our estimate from the 107.3 eV that Ozaki et al., 2016 give for Si 2p, which we take for the doublet's centre).", "known_errors": "Our lab check was on OH, water and small molecules on oxides, half of them on TiO₂. r²SCAN missed 14 measured shifts between two lines of one element in one sample by 0.30 eV on average, or 11% of their mean size (HSE06 by 0.31 eV and PBEsol by 0.29 eV), and by 1.1 at most, and had the right sign in 14 of the 14 of 0.2 eV or more. It missed 4 distances between lines of unlike elements by 0.34 eV on average, or 0.16% (HSE06 by 0.26 eV and PBEsol by 0.53 eV), and by 0.5 at most. That met our own marks. It had no case like this one, with such a species on this sort of substrate, so these values' errors may be larger. On the molecules by which we chose the PAW files, r²SCAN's shifts differed on average from those of all-electron PySCF, whose whole core relaxes, by 0.03 eV for O (2%; 8 molecules; 0.05 eV in the final-state part alone), 0.05 eV for C (1%; 10 molecules; 0.03 eV in the final-state part alone) and 0.18 eV for Si (7%; 6 molecules; 0.11 eV in the final-state part alone). In tests on a few insulators and semiconductors, a line moved by 0.03 eV on average and 0.16 at most with the holes twice as far apart, at the same coverage (21 holes, in PBEsol); by 0.03 eV on average and 0.10 at most with a thicker slab (9 holes, in PBEsol); by 0.01 eV on average and 0.08 at most with a finer k-mesh (15 holes, in PBEsol); by 0.03 eV on average and 0.13 at most with a cutoff of 600 eV and exact projectors (9 holes, in r²SCAN). Between our thin slabs of one compound, the distance of the substrate's own lines from each other varies by up to about 0.4 eV (0.7 in SrTiO₃). No shift of a surface species from a free molecule was checked against measurements, and such a one also has the error of the face's vacuum level. The lines are for this coverage, and include the field of the species in the other cells. In three PBEsol tests outside metals, a quarter of the coverage moved a line by 0.14 to 0.37 eV, or 14 to 27% of the species' change to the vacuum level. A line also depends on its structure: bonds 0.02 Å shorter moved one molecule's Hf 4f by 0.22 eV.", "substrate": {"about": "Its own lines are of a hole on one atom near the clean slab's middle, which is only 7 Å under its outermost atoms, moved by their initial-state shifts to the mean of that element's atoms there.", "binding_energy_eV": {"Si 2p3/2": {"r²SCAN": 108.38, "HSE06": 108.42, "PBEsol": 108.13}, "O 1s": {"r²SCAN": 537.58, "HSE06": 537.54, "PBEsol": 537.54}}, "standard_deviation_of_those_atoms'_levels_in_r²SCAN_eV": {"Si": 0.18, "O": 0.16}, "electronic_permittivity_in_the_slab's_middle_in_r²SCAN": 2.3, "change_of_the_vacuum_level_from_the_clean_face's_in_r²SCAN_eV": 0.16}, "lines": [{"line": "O 1s", "atom": "O1", "which_is": "O in C5H8O2, bonded to C, and to Si of the surface", "atoms_like_it_with_itself": 1, "bond_lengths_ang": {"C": [1.46], "surface Si": [1.65]}, "hydrogen_bonds": ["accepted from O, 1.82 Å from the H"], "height_over_the_clean_face's_outermost_heavy_atom_ang": -0.3, "binding_energy_eV": {"r²SCAN": 536.62, "HSE06": 536.61, "PBEsol": 536.71}, "shifts": [{"from": "the substrate's own line", "eV": {"r²SCAN": -0.96, "HSE06": -0.94, "PBEsol": -0.84}, "initial-state_part_in_r²SCAN_eV": -0.65, "final-state_part_in_r²SCAN_eV": -0.31}, {"from": "free Hacac's O bonded to C", "eV": {"HSE06": -0.58, "PBEsol": -0.62}, "initial-state_part_in_r²SCAN_eV": 0.1, "final-state_part_in_r²SCAN_eV": -0.69}], "in_r²SCAN": {"bader_charge_without_and_with_the_hole_e": [-1.39, -0.81], "species'_gain_of_bader_electrons_with_the_hole": 0.28, "correction_for_the_hole's_images_already_included_eV": 2.58}}, {"line": "C 1s", "atom": "C2", "which_is": "C in C5H8O2, bonded to O and 2 C, and to C of the surface", "atoms_like_it_with_itself": 1, "bond_lengths_ang": {"O": [1.46], "C": [1.51, 1.53], "surface C": [1.52]}, "height_over_the_clean_face's_outermost_heavy_atom_ang": 0.6, "binding_energy_eV": {"r²SCAN": 291.48, "HSE06": 291.58, "PBEsol": 291.5}, "shifts": [{"from": "free Hacac's C bonded to O and 2 C (the one at 292.87 eV in r²SCAN, 1.25, 1.43 and 1.50 Å from its heavy neighbours)", "eV": {"r²SCAN": -1.39, "HSE06": -1.5, "PBEsol": -1.35}, "initial-state_part_in_r²SCAN_eV": -0.57, "final-state_part_in_r²SCAN_eV": -0.82}], "in_r²SCAN": {"bader_charge_without_and_with_the_hole_e": [0.48], "species'_gain_of_bader_electrons_with_the_hole": 0.6, "correction_for_the_hole's_images_already_included_eV": 2.65}}, {"line": "O 1s", "atom": "O3", "which_is": "O in C5H8O2, bonded to H and C", "atoms_like_it_with_itself": 1, "bond_lengths_ang": {"H": [0.98], "C": [1.36]}, "hydrogen_bonds": ["donated to O, 1.82 Å from the H"], "height_over_the_clean_face's_outermost_heavy_atom_ang": 1.6, "binding_energy_eV": {"r²SCAN": 537.74, "HSE06": 537.72, "PBEsol": 537.71}, "shifts": [{"from": "the substrate's own line", "eV": {"r²SCAN": 0.16, "HSE06": 0.18, "PBEsol": 0.16}, "initial-state_part_in_r²SCAN_eV": -0.19, "final-state_part_in_r²SCAN_eV": 0.35}, {"from": "free Hacac's O bonded to H and C", "eV": {"r²SCAN": -0.95, "HSE06": -0.94, "PBEsol": -1.02}, "initial-state_part_in_r²SCAN_eV": -0.51, "final-state_part_in_r²SCAN_eV": -0.44}], "in_r²SCAN": {"bader_charge_without_and_with_the_hole_e": [-1.26, -0.74], "species'_gain_of_bader_electrons_with_the_hole": 0.14, "correction_for_the_hole's_images_already_included_eV": 2.72}}, {"line": "C 1s", "atom": "C4", "which_is": "C in C5H8O2, bonded to 2 C and O", "atoms_like_it_with_itself": 1, "bond_lengths_ang": {"C": [1.34, 1.49], "O": [1.36]}, "height_over_the_clean_face's_outermost_heavy_atom_ang": 2.0, "binding_energy_eV": {"r²SCAN": 291.05, "HSE06": 291.13, "PBEsol": 291.04}, "shifts": [{"from": "free Hacac's C bonded to O and 2 C (the one at 292.87 eV in r²SCAN, 1.31, 1.38 and 1.49 Å from its heavy neighbours)", "eV": {"r²SCAN": -1.82, "HSE06": -1.88, "PBEsol": -1.83}, "initial-state_part_in_r²SCAN_eV": -1.18, "final-state_part_in_r²SCAN_eV": -0.64}], "in_r²SCAN": {"bader_charge_without_and_with_the_hole_e": [0.55, -0.61], "species'_gain_of_bader_electrons_with_the_hole": 0.17, "correction_for_the_hole's_images_already_included_eV": 2.75}}, {"line": "C 1s", "atom": "C5", "which_is": "C in C5H8O2, bonded to 3 H and C", "atoms_like_it_with_itself": 2, "bond_lengths_ang": {"H": [1.09, 1.09, 1.09], "C": [1.53]}, "height_over_the_clean_face's_outermost_heavy_atom_ang": 1.4, "binding_energy_eV": {"r²SCAN": 289.45, "HSE06": 289.47, "PBEsol": 289.43}, "shifts": [{"from": "free Hacac's C bonded to 3 H and C (the one at 290.88 eV in r²SCAN, 1.50 Å from its heavy neighbour)", "eV": {"r²SCAN": -1.43, "HSE06": -1.47, "PBEsol": -1.46}, "initial-state_part_in_r²SCAN_eV": -0.61, "final-state_part_in_r²SCAN_eV": -0.82}], "in_r²SCAN": {"bader_charge_without_and_with_the_hole_e": [0.03, -1.08], "species'_gain_of_bader_electrons_with_the_hole": 0.19, "range_of_the_like_atoms'_initial-state_shifts_from_this_one_eV": [0.0, 0.25], "correction_for_the_hole's_images_already_included_eV": 2.7}}, {"line": "C 1s", "atom": "C6", "which_is": "C in C5H8O2, bonded to H and 2 C", "atoms_like_it_with_itself": 1, "bond_lengths_ang": {"H": [1.08], "C": [1.34, 1.51]}, "height_over_the_clean_face's_outermost_heavy_atom_ang": 1.6, "binding_energy_eV": {"r²SCAN": 288.72, "HSE06": 288.79, "PBEsol": 288.79}, "shifts": [{"from": "free Hacac's C bonded to H and 2 C", "eV": {"r²SCAN": -1.42, "HSE06": -1.37, "PBEsol": -1.45}, "initial-state_part_in_r²SCAN_eV": -0.63, "final-state_part_in_r²SCAN_eV": -0.79}], "in_r²SCAN": {"bader_charge_without_and_with_the_hole_e": [-0.08, -1.23], "species'_gain_of_bader_electrons_with_the_hole": 0.19, "correction_for_the_hole's_images_already_included_eV": 2.74}}, {"line": "Si 2p3/2", "atom": "Si7", "which_is": "surface Si bonded to O and 2 C, and to O of the species", "atoms_like_it_with_itself": 1, "bond_lengths_ang": {"O": [1.64], "C": [1.84, 1.86], "species O": [1.65]}, "height_over_the_clean_face's_outermost_heavy_atom_ang": -1.7, "binding_energy_eV": {"r²SCAN": 106.24, "HSE06": 106.26, "PBEsol": 106.12}, "shifts": [{"from": "the substrate's own line", "eV": {"r²SCAN": -2.14, "HSE06": -2.16, "PBEsol": -2.01}, "initial-state_part_in_r²SCAN_eV": -1.82, "final-state_part_in_r²SCAN_eV": -0.32}], "in_r²SCAN": {"bader_charge_without_and_with_the_hole_e": [3.0, 2.58], "correction_for_the_hole's_images_already_included_eV": 2.49}}, {"line": "C 1s", "atom": "C8", "which_is": "surface C bonded to 3 H, and to C of the species", "atoms_like_it_with_itself": 1, "bond_lengths_ang": {"H": [1.09, 1.09, 1.09], "species C": [1.52]}, "height_over_the_clean_face's_outermost_heavy_atom_ang": -0.1, "binding_energy_eV": {"r²SCAN": 289.44, "HSE06": 289.47, "PBEsol": 289.4}, "in_r²SCAN": {"bader_charge_without_and_with_the_hole_e": [0.01, -1.08], "correction_for_the_hole's_images_already_included_eV": 2.59}}], "agreement_of_the_functionals": {"shifts_whose_sign_they_agree_on": 9, "shifts_whose_sign_they_disagree_on": 0, "their_mean_span": "0.08 eV, or 7% of the shifts' mean size"}, "clean_face's_top_atoms'_binding_energies_in_r²SCAN_eV": ["C bonded to 3 H and Si, 0.3 Å deep: 289.12", "Si bonded to O and 3 C, 1.4 Å deep: 105.89", "O bonded to H and Si, 3.2 Å deep: 537.10", "O bonded to H and Si, 3.8 Å deep: 538.13", "O bonded to 2 Si, 4.9 Å deep: 537.47", "Si bonded to 4 O, 3.9 Å deep: 107.62", "Si bonded to 4 O, 4.1 Å deep: 108.18"], "structure": {"about": "In Å, with z along the outward normal. The atoms with lines are numbered, and the rest of the species and the slab's nearest atoms follow.", "cell_ang": [[12.048, 0.0, 0.0], [-0.184, 12.041, 0.0], [0.0, 0.0, 27.0]], "atoms": ["O1 0.00 0.00 0.00", "C2 -0.66 0.89 0.96", "O3 1.78 -0.47 1.94", "C4 1.44 0.78 2.36", "C5 -1.67 0.00 1.69", "C6 0.36 1.44 1.92", "Si7 0.86 0.41 -1.35", "C8 -1.39 2.00 0.23", "C 2.42 1.32 3.34", "H -1.16 -0.82 2.20", "H -2.38 -0.42 0.98", "H -2.21 0.59 2.43", "H 0.18 2.43 2.32", "H 3.41 1.39 2.89", "H 2.12 2.30 3.69", "H 2.51 0.64 4.20", "H 1.16 -0.70 1.22", "H -0.70 2.67 -0.29", "H -2.09 1.58 -0.50", "H -1.96 2.60 0.95", "O -0.19 0.96 -2.49", "C 1.60 -1.16 -1.98", "C 2.15 1.70 -0.98", "H 2.09 -0.98 -2.94", "H -4.78 -0.23 0.55", "H 0.83 -1.91 -2.14", "H 2.85 1.31 -0.24", "H 2.35 -1.56 -1.30", "H 2.72 1.94 -1.88", "H 1.73 2.62 -0.59", "H -0.84 -2.38 0.20", "H -2.39 -3.16 -0.09", "Si -0.52 2.19 -3.45", "H -1.35 -3.75 1.21", "C -1.35 -3.35 0.19", "C -5.46 0.20 -0.19", "H -4.96 1.04 -0.67", "H 4.13 0.18 -2.37", "H -1.52 -6.61 -0.21", "O 0.36 3.48 -2.93", "H -6.33 0.60 0.35"]}, "run_times": ["the ground state of a slab in VASP, in PBEsol and then r²SCAN and then HSE06, with its answer to a field (152 atoms): 1,687 s on 16 vCPUs (AMD EPYC).", "a core hole of a slab in VASP, in PBEsol and then r²SCAN and then HSE06, 8 runs (152 atoms): 610 to 1,155 s each on 16 vCPUs (AMD EPYC, Intel Xeon)."]}